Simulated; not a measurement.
{"material": "amorphous Nb₇₈Ta₁₅Ti₇ oxide", "nominal_atomic_percent": {"Nb": 22.51, "O": 71.14, "Ta": 4.33, "Ti": 2.02}, "how_its_cells_were_made": "The learned potential PET-MAD-S 1.6 cooled 6 melts of about 98 atoms (starting temperature 3200 to 3800 K) at 70 to 84 K/ps, with its pressure corrected to DFT's, to 45% of their starting temperature, and then to 300 K in a few ps. VASP, in r²SCAN+rVV10 without spin, then relaxed each glass's atoms and volume at 0 K. Springs kept the hot anions from pairing. So fast a quench leaves more disorder than a real glass has, and the composition may really crystallise or unmix.", "cell": "Number 5 of 6. One cell's values scatter about the glass's.", "atoms_in_the_cell": {"Nb": 22, "O": 69, "Ta": 4, "Ti": 2}, "structure": {"method": "A learned potential's quench, last relaxed in r²SCAN+rVV10 by our DFT code.", "cubic_cell_side_angstrom": 11.302, "positions_angstrom": {"Nb": [[1.13, 7.72, 6.86], [6.99, 0.15, 8.75], [8.64, 8.37, 0.43], [5.12, 8.74, 1.34], [0.33, 4.89, 5.78], [1.18, 11.2, 1.72], [6.24, 8.82, 4.53], [3.57, 6.16, 10.31], [6.54, 2.21, 1.95], [8.28, 4.8, 6.88], [3.19, 2.8, 9.15], [3.04, 2.94, 1.14], [8.11, 8.37, 8.23], [11.11, 4.52, 1.94], [4.17, 0.25, 6.27], [6.28, 3.55, 9.69], [0.75, 8.64, 10.33], [8.86, 11.1, 2.97], [4.67, 8.44, 7.37], [6.94, 1.68, 5.41], [10.03, 11.13, 8.31], [0.49, 11.02, 4.74]], "O": [[4.94, 9.88, 5.69], [10.66, 3.65, 0.16], [6.69, 3.46, 0.39], [4.83, 9.06, 3.14], [8.42, 0.95, 4.69], [6.79, 9.12, 0.73], [6.0, 0.76, 7.14], [3.47, 4.95, 0.61], [1.75, 10.49, 3.42], [8.47, 0.36, 7.37], [2.11, 7.15, 10.76], [8.02, 7.74, 9.97], [6.77, 7.4, 3.53], [9.71, 9.08, 7.44], [4.83, 6.97, 0.78], [10.09, 1.44, 9.3], [10.05, 4.33, 6.86], [5.66, 10.88, 9.94], [1.78, 6.04, 6.24], [0.22, 6.1, 1.5], [5.53, 5.25, 10.41], [6.53, 5.2, 2.38], [3.93, 9.8, 0.39], [8.43, 6.93, 1.45], [0.13, 4.74, 4.01], [3.24, 1.76, 7.37], [4.35, 2.73, 10.7], [7.9, 8.69, 5.71], [10.71, 6.82, 6.13], [5.52, 7.51, 6.04], [2.94, 4.8, 9.21], [8.43, 10.27, 9.42], [8.13, 6.65, 7.47], [4.42, 7.41, 8.97], [0.26, 0.95, 0.29], [4.12, 10.35, 7.97], [10.42, 8.05, 11.1], [2.35, 9.41, 9.54], [4.7, 3.35, 2.02], [11.15, 10.11, 9.54], [7.15, 1.79, 9.58], [1.56, 3.54, 2.09], [2.66, 1.08, 1.47], [7.3, 10.18, 3.61], [1.14, 2.37, 8.61], [5.63, 0.79, 1.68], [9.95, 10.14, 4.51], [4.97, 3.3, 8.39], [2.31, 0.07, 5.82], [2.92, 0.87, 9.83], [0.59, 7.59, 8.61], [1.15, 9.67, 0.73], [0.49, 1.51, 4.99], [8.3, 1.29, 2.01], [7.61, 4.4, 8.7], [10.92, 0.32, 2.86], [5.01, 1.18, 4.94], [0.45, 9.07, 5.65], [2.86, 8.38, 6.78], [1.91, 3.03, 10.8], [9.19, 9.85, 1.58], [9.26, 4.59, 2.56], [1.35, 3.44, 6.27], [7.37, 3.15, 6.44], [0.06, 0.2, 7.01], [7.99, 5.33, 5.06], [6.69, 2.67, 3.81], [9.41, 7.35, 3.87], [6.48, 9.27, 7.96]], "Ta": [[3.75, 10.58, 9.9], [8.09, 5.92, 3.22], [0.1, 2.32, 10.4], [9.74, 8.39, 5.35]], "Ti": [[1.4, 1.66, 6.78], [5.38, 4.93, 1.0]]}}, "density": {"method": "The volume that VASP's r²SCAN+rVV10 gave after the learned potential's quench.", "known_error": "It was 4% from the measured density (root mean square) in 45 oxide glasses and dense films.", "g_per_cm3": 4.56}, "thermal_conductivity": {"method": "Calculated by the harmonic theory of Allen and Feldman, in r²SCAN+rVV10 without spin, by our plane-wave PAW DFT code. That relaxed the cell's atoms again at its volume, to 0.003 eV/Å, and found its force constants by perturbation theory, at 500 eV and Γ. They were interpolated to 4×4×4 wavevectors, with the long-ranged forces of the Born charges. A mode's diffusivity sums its couplings to the others by the heat flux, and we gave that sum's delta function a Gaussian's standard deviation of 1.1 meV, which is four spacings of the lower half of the modes. The modes have Bose–Einstein statistics, and the structure is frozen at every temperature. Anharmonicity, the long free paths of sound waves, any electrons' heat and a film's interfaces are left out.", "known_error": "It usually reads low, and it failed its check on films. For about 55 bulk oxide glasses at room temperature, it gave a median 0.8 of the measured value, and 0.65 to 1.1 for eight in ten. About a quarter of those were measured as diffusivities, which we multiplied by our own heat capacities. For 19 oxide and nitride films the median was 0.8 too, but that range was 0.5 to 1.6, and it predicted the changes between one laboratory's films no better than assuming none. In–Zn and In–Ga–Zn oxides read 0.45 to 0.75, and no oxide of Hf or Zr could be checked. Other temperatures are nearly unchecked, and the cold values can be much lower still, as Si₃N₄'s was at 100 K.", "at_300_k_w_per_m_k": 0.713, "along_x_y_and_z_at_300_k_w_per_m_k": [0.726, 0.697, 0.717], "by_temperature_w_per_m_k": {"100 K": 0.372, "150 K": 0.505, "200 K": 0.598, "250 K": 0.665, "300 K": 0.713, "400 K": 0.776, "500 K": 0.813, "600 K": 0.836}}, "dielectric_response": {"method": "Perturbation theory in r²SCAN+rVV10 by our DFT code, on a shifted 2×2×2 mesh, with the ions' part from the harmonic modes at Γ. One soft mode can dominate that part in a cell.", "known_error": "These weren't themselves checked against measurements. In 356 oxide cells both constants were a median 2% above those of a method in VASP, whose static constant erred by about 25% against measured oxides. That one was 1.6 to 1.8 times too high for five of nine films with much La or Zr, and only 0.4 to 0.6 of the four highest measured constants, those of Nb₂O₅, SrTa₂O₆, LaLuO₃ and a bismuth borate.", "electronic_dielectric_constant": 4.45, "static_dielectric_constant": 29.3, "mean_born_charges_e": {"Nb": 6.36, "O": -2.55, "Ta": 6.48, "Ti": 5.12}}, "run_times": ["r²SCAN+rVV10 relaxation, perturbation theory with a field and Allen–Feldman sums in our DFT code (97 atoms): 671 s on 16 vCPUs (AMD EPYC)."]}